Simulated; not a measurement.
{"material": "A free film of monoclinic (P2₁/c) Hf0.5Zr0.5O2 with (-111) faces, 6 layers of cations thick, at its crystal's own lattice, bare, doped with 1 × (1 Ce for Hf) in the cell", "series": ["A free film of monoclinic (P2₁/c) Hf0.5Zr0.5O2 with (-111) faces, 6 layers of cations thick, at its crystal's own lattice, bare, doped with 1 × (a dopant's neutral group) in the cell. What changes is the dopant.", "A free film of a compound in the phase monoclinic (P2₁/c) with (-111) faces, 6 layers of cations thick, at its crystal's own lattice, bare, doped with 1 × (1 Ce for the host's cation) in the cell. What changes is the compound.", "A free film of Hf0.5Zr0.5O2, 6 layers of cations thick, with 4 in each, at its crystal's own lattice, doped with 1 × (1 Ce for Hf) in the cell. What changes is the phase and its face."], "method": "Plane-wave PAW DFT in VASP 6.6.1, with static nuclei and a 600 eV cutoff, on a neutral periodic film of Zr12Hf11CeO48 with 14 Å of vacuum and a dipole correction. It was cut from the crystal's r²SCAN+rVV10 structure (indexed on a cell of 5.107, 5.209 and 5.268 Å at 90.0°, 99.2° and 90.0°), with a face of 6.726 × 7.295 Å at 63.6°. Hf and Zr fill alternate planes, which cross the film. Energies are on a 1×2 k-mesh that is shifted off Γ. Levels are on a 2×2 one with Γ, which can miss a band's edge, and so are HSE06's energies, as differences from r²SCAN+rVV10's. One-shot HSE06 is HSE06's energy and levels on r²SCAN+rVV10's orbitals, without self-consistency. There is no vibrational energy, substrate or electrode. The cell has 24 cation sites, 4 in each layer, so the dopants aren't dilute. At each depth the learned potential PET-MAD, with an electrostatic term of ours, searched their sites and surroundings, from the undoped film's r²SCAN+rVV10 structure. The dopants stay in the named layers of cations, or for an anion beside them, and anything that only balances their charge may lie about a layer further. The middle is only 2 layers under a face's, so it isn't the bulk. It is both central layers, which dopants may share, so the sign of the vacuum's step there can depend on which the search took. A dopant may also take a Zr's place, and that Zr then takes a nearby Hf's in its layer. r²SCAN+rVV10 relaxed the lowest few, with every atom free and steps from PET-MAD, and the other functionals' values are single points on the lowest that keeps the phase, or failing that the lowest. For the solution energy the undoped film takes up 1 cation of fluorite CeO2 and gives off 1 cation of monoclinic HfO2. By our own mark, a doped film keeps its phase if the bonds of the half of its cations that lie furthest from the dopants are, as vectors, within 0.16 Å of the undoped film's on average.", "known_errors": ["r²SCAN+rVV10's segregation energies, against 4 estimated from annealed surfaces (Y in ZrO2 and Al2O3, Ca in MgO and Mg in Al2O3): 143% off on average (our mark is 50%), and 3 are too large in size; 4 of 4 have the right sign. This missed our marks. Their trends across dopants, and the solution energies, are unchecked.", "The crystals' ionisation energies in HSE06, one-shot or self-consistent, against 9 from photoemission on oxides and GaN: 7% off on average (our mark is 10%), and 3 are too large in size; the changes between them are 71% off (mark 50%), and 24 of 27 go the right way. This missed our marks.", "A search with twice the effort, from another seed, found a lower form, by over 0.05 eV a cell, in 3 of 35 of the dopants' depths that keep their phase. The largest gain was 1.05 eV a cell, or 70% of their mean solution energy.", "In PBEsol, Quantum ESPRESSO's energies for each area differ from VASP's by 1.1% on average, in 82 of our bare films.", "On average over the 306 of our bare Hf0.5Zr0.5O2 films that had both, one-shot HSE06 differs from self-consistent HSE06 by 0.2% in the energy for each area, +0.05 eV (+0.6%) in the ionisation energy and +0.13 eV (+2.4%) in the gap.", "A dopant's own empty level may be further off. One-shot gaps are wider than self-consistent ones by 10% in TiO2, 32% in CeO2, and within 5% of them in our other compounds that had both.", "A doped film often has several nearly tied forms, and which is lowest can change the vacuum's step by 1 eV, or as much as its whole size."], "thickness_at_the_crystal's_density_nm": 1.89, "segregation_energy_eV_per_Ce": {"about": "The film's energy with the dopants there, over that with them in its middle.", "in the top layer": {"r²SCAN+rVV10": -1.08, "r²SCAN": -1.097, "PBEsol": -1.0, "LDA": -1.009, "one-shot HSE06": -1.069, "methods_agree_on_the_sign": "yes"}, "in the second layer": {"r²SCAN+rVV10": -0.029, "r²SCAN": -0.038, "PBEsol": -0.043, "LDA": -0.038, "one-shot HSE06": -0.042, "methods_agree_on_the_sign": "too close to tell"}}, "about_the_edges": "Against the vacuum beside each face. The film's own edges are its last filled and first empty levels, wherever in the film they lie.", "the_undoped_film's_own_edges_eV": {"r²SCAN+rVV10": {"top": {"ionisation_energy": 6.82, "electron_affinity": 2.87}, "bottom": {"ionisation_energy": 6.84, "electron_affinity": 2.89}, "gap": 3.95}, "one-shot HSE06": {"top": {"ionisation_energy": 7.57, "electron_affinity": 2.43}, "bottom": {"ionisation_energy": 7.59, "electron_affinity": 2.44}, "gap": 5.15}}, "about_the_sites": "Coordinations are Hoppe's effective ones, with their weighted bond lengths, and charges are Bader's.", "with_the_dopants": {"in the top layer": {"search": "PET-MAD relaxed 178 starts, of which 0 left the phase, and r²SCAN+rVV10 relaxed 3. Of PET-MAD's starts, 4 came from the forms that like dopants or hosts take. The others ended +0.12 and +0.12 eV from this one.", "r²SCAN+rVV10_change_in_the_bonds_far_from_them_A": 0.0, "that_change_in_each_layer_from_the_top_A": [0.15, 0.03, 0.01, 0.0, 0.0, 0.0], "solution_energy_eV_per_Ce": {"r²SCAN+rVV10": -0.171, "r²SCAN": -0.176, "PBEsol": -0.167, "LDA": -0.209, "one-shot HSE06": -0.271, "methods_agree_on_the_sign": "yes"}, "change_from_the_undoped_film_in_the_top's_vacuum_over_the_bottom's_eV": {"r²SCAN+rVV10": -0.43, "r²SCAN": -0.43, "PBEsol": -0.41, "LDA": -0.42}, "the_film's_own_edges_eV": {"r²SCAN+rVV10": {"top": {"ionisation_energy": 6.39, "electron_affinity": 4.21}, "bottom": {"ionisation_energy": 6.84, "electron_affinity": 4.65}, "gap": 2.18}, "one-shot HSE06": {"top": {"ionisation_energy": 7.15, "electron_affinity": 2.3}, "bottom": {"ionisation_energy": 7.59, "electron_affinity": 2.74}, "gap": 4.85}}, "r²SCAN+rVV10_sites": [{"what": "Ce", "depth_under_the_top_layer_A": -0.56, "coordination": 5.3, "bond_A": 2.226, "bader_charge_e": 2.37}]}, "in the second layer": {"search": "PET-MAD relaxed 180 starts, of which 0 left the phase, and r²SCAN+rVV10 relaxed 3. Of PET-MAD's starts, 6 came from the forms that like dopants or hosts take. The others ended +0.06 and +0.10 eV from this one.", "r²SCAN+rVV10_change_in_the_bonds_far_from_them_A": 0.01, "that_change_in_each_layer_from_the_top_A": [0.05, 0.11, 0.03, 0.01, 0.0, 0.0], "solution_energy_eV_per_Ce": {"r²SCAN+rVV10": 0.88, "r²SCAN": 0.884, "PBEsol": 0.79, "LDA": 0.762, "one-shot HSE06": 0.756, "methods_agree_on_the_sign": "yes"}, "change_from_the_undoped_film_in_the_top's_vacuum_over_the_bottom's_eV": {"r²SCAN+rVV10": -0.04, "r²SCAN": -0.04, "PBEsol": -0.04, "LDA": -0.04}, "the_film's_own_edges_eV": {"r²SCAN+rVV10": {"top": {"ionisation_energy": 6.78, "electron_affinity": 4.87}, "bottom": {"ionisation_energy": 6.84, "electron_affinity": 4.93}, "gap": 1.9}, "one-shot HSE06": {"top": {"ionisation_energy": 7.53, "electron_affinity": 2.95}, "bottom": {"ionisation_energy": 7.59, "electron_affinity": 3.01}, "gap": 4.58}}, "r²SCAN+rVV10_sites": [{"what": "Ce", "depth_under_the_top_layer_A": 3.11, "coordination": 6.7, "bond_A": 2.246, "bader_charge_e": 2.39}]}, "in the middle": {"search": "PET-MAD relaxed 181 starts, of which 0 left the phase, and r²SCAN+rVV10 relaxed 2. Of PET-MAD's starts, 7 came from the forms that like dopants or hosts take. The others ended +0.05 eV from this one.", "r²SCAN+rVV10_change_in_the_bonds_far_from_them_A": 0.01, "that_change_in_each_layer_from_the_top_A": [0.01, 0.01, 0.04, 0.11, 0.03, 0.02], "solution_energy_eV_per_Ce": {"r²SCAN+rVV10": 0.909, "r²SCAN": 0.921, "PBEsol": 0.833, "LDA": 0.8, "one-shot HSE06": 0.798, "methods_agree_on_the_sign": "yes"}, "change_from_the_undoped_film_in_the_top's_vacuum_over_the_bottom's_eV": {"r²SCAN+rVV10": -0.09, "r²SCAN": -0.09, "PBEsol": -0.08, "LDA": -0.08}, "the_film's_own_edges_eV": {"r²SCAN+rVV10": {"top": {"ionisation_energy": 6.72, "electron_affinity": 4.91}, "bottom": {"ionisation_energy": 6.82, "electron_affinity": 5.01}, "gap": 1.81}, "one-shot HSE06": {"top": {"ionisation_energy": 7.47, "electron_affinity": 3.01}, "bottom": {"ionisation_energy": 7.57, "electron_affinity": 3.11}, "gap": 4.47}}, "r²SCAN+rVV10_sites": [{"what": "Ce", "depth_under_the_top_layer_A": 9.41, "coordination": 6.7, "bond_A": 2.246, "bader_charge_e": 2.39}]}}, "r²SCAN+rVV10_structure_with_the_dopants_in_the_top_layer": {"cell_A": [[6.726, 0.0, 0.0], [3.239, 6.537, 0.0], [0.0, 0.0, 32.3]], "fractional_positions": {"O": "0.4900 0.8637 0.7835; 0.8290 0.0005 0.7692; 0.3853 0.4743 0.7677; 0.0785 0.1760 0.7566; 0.8132 0.5297 0.7453; 0.4879 0.1731 0.7189; 0.0439 0.6943 0.7157; 0.4157 0.8155 0.7050; 0.7894 0.2368 0.6844; 0.1467 0.3522 0.6723; 0.7053 0.8792 0.6645; 0.3912 0.5222 0.6513; 0.1150 0.9001 0.6387; 0.7930 0.5473 0.6246; 0.3531 0.0727 0.6184; 0.7148 0.1900 0.6064; 0.0941 0.5953 0.5858; 0.4530 0.7219 0.5746; 0.0095 0.2466 0.5676; 0.6960 0.8920 0.5539; 0.4189 0.2666 0.5401; 0.0975 0.9164 0.5268; 0.6594 0.4395 0.5209; 0.0130 0.5622 0.5089; 0.4003 0.9603 0.4881; 0.7576 0.0882 0.4768; 0.3134 0.6135 0.4702; 0.0004 0.2586 0.4566; 0.7233 0.6327 0.4422; 0.4017 0.2833 0.4295; 0.9640 0.8057 0.4232; 0.3182 0.9294 0.4111; 0.7018 0.3296 0.3904; 0.0645 0.4535 0.3794; 0.6171 0.9820 0.3724; 0.3076 0.6241 0.3593; 0.0280 0.0017 0.3449; 0.7102 0.6510 0.3317; 0.2680 0.1751 0.3251; 0.6236 0.2868 0.3130; 0.0171 0.6922 0.2935; 0.3688 0.8276 0.2828; 0.9205 0.3537 0.2766; 0.6027 0.9946 0.2536; 0.3345 0.3553 0.2431; 0.0264 0.0279 0.2335; 0.5671 0.5374 0.2302; 0.9422 0.6673 0.2165", "Ce": "0.2201 0.8363 0.7619", "Zr": "0.7214 0.2887 0.7455; 0.6882 0.8428 0.7348; 0.0311 0.6654 0.6480; 0.9920 0.2111 0.6339; 0.3388 0.0287 0.5498; 0.2963 0.5796 0.5370; 0.6424 0.3964 0.4525; 0.6008 0.9454 0.4390; 0.9474 0.7644 0.3548; 0.9039 0.3166 0.3419; 0.2453 0.1316 0.2607; 0.1969 0.6818 0.2432", "Hf": "0.1679 0.3890 0.7361; 0.5110 0.2109 0.6550; 0.4688 0.7632 0.6432; 0.8124 0.5823 0.5583; 0.7726 0.1315 0.5443; 0.1183 0.9482 0.4602; 0.0762 0.4988 0.4474; 0.4214 0.3155 0.3634; 0.3849 0.8612 0.3488; 0.7332 0.6810 0.2613; 0.6857 0.2397 0.2525"}}, "run_times": ["a crystal's r²SCAN+rVV10 relaxation in VASP, with steps from PET-MAD, 3 runs (12 atoms): 255 to 473 s each on 16 vCPUs (AMD EPYC).", "a search of the faces with the learned potential PET-MAD, 2 runs (72 atoms): 281 to 416 s each on 16 vCPUs (AMD EPYC, Intel Xeon).", "a film's r²SCAN+rVV10 relaxation in VASP, with steps from PET-MAD, 11 runs (72 atoms): 932 to 2,602 s each on 16 vCPUs (AMD EPYC, Intel Xeon).", "a search of the dopants' sites with the learned potential PET-MAD, 6 runs (72 atoms): 128 to 242 s each on 32 vCPUs (AMD EPYC, Intel Xeon).", "a search of the dopants' sites with the learned potential PET-MAD, 3 runs (72 atoms): 65 to 129 s each on 8 vCPUs (AMD EPYC, Intel Xeon).", "a film's single points in VASP, in r²SCAN+rVV10, r²SCAN, PBEsol and the LDA, with Bader's charges by critic2, 4 runs (72 atoms): 1,475 to 3,018 s each on 16 vCPUs (AMD EPYC).", "a film's one-shot HSE06 single point in VASP, after one in r²SCAN+rVV10, 4 runs (72 atoms): 952 to 2,346 s each on 32 vCPUs (AMD EPYC, Intel Xeon).", "a crystal's single points in VASP, in r²SCAN+rVV10, r²SCAN, PBEsol and the LDA, with Bader's charges by critic2 (12 atoms): 233 s on 8 vCPUs (AMD EPYC).", "a crystal's one-shot HSE06 single point in VASP, after one in r²SCAN+rVV10, 3 runs (12 atoms): 135 to 269 s each on 8 vCPUs (AMD EPYC).", "a crystal's single points in VASP, in r²SCAN+rVV10, r²SCAN, PBEsol and the LDA, with Bader's charges by critic2, 2 runs (12 atoms): 176 to 230 s each on 16 vCPUs (AMD EPYC)."]}